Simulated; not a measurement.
{"material": "amorphous Ge₃₇Se₆₃", "family": "infrared chalcogenide glasses", "design": {"base": "Se", "second": "Ge", "second_percent": 37, "third": null, "third_percent": 0, "fourth": null, "fourth_percent": 0}, "nominal_atomic_percent": {"Ge": 37.0, "Se": 63.0}, "method": "One cell of this glass, which learned potentials quenched from the melt and DFT then relaxed. One cell's values scatter about the glass's. The melts were cooled under a load, which was chosen to bring six trial glasses near their measured densities. So fast a quench leaves more disorder than a real glass has, and the composition may really crystallise or unmix. VASP then calculated the cells in r²SCAN+rVV10 at one k-point, without spin. A cell counts as relaxed if no force is over 0.15 eV/Å. A learned potential proposes how the ions follow a strain or a field, and directions in which it slides are pinned. That can leave one cell's modulus a fifth too high. The moduli are Voigt's averages, an upper bound. Neighbours are counted within 0.4 Å of the sum of their covalent radii but not across four-membered rings, and their means are over the atoms. The mean bond length averages each kind of bond's median. The formation energy is from the elements' crystals and molecules, whose runs had their own cutoff and k-meshes, with no correction. The electrons' responses are plain r²SCAN's. The spectrum is of independent electrons on a finer mesh, with the empty bands raised by HSE06's shift. Tauc's line is fitted where α is 100,000 to 400,000 per cm. The index is at 1550 nm, from that spectrum alone. The index leaves out the defects' absorption, below the Tauc gap or under 0.25 eV in r²SCAN. A nearly gapless cell's index can be a fifth from the others'.", "check_against_measurements": {"summary": "Against measurements on chalcogenide films and glasses, this method's mean error, and its root-mean-square error in a change, were: density 3% low and 4% (32 cases, and 1 with no value); Young's modulus 14% low and 20% (32 cases); index 7% high and 11% (18 cases); dielectric constant κ 4% high and 24% (8 cases, and 2 with no value); Tauc gap 22% low and 29% (27 cases). Over amorphous materials of all sorts, they were 1% high and 2% for 50 bond lengths, and 1% high and 13% for 53 coordination numbers. Between like materials the Tauc gap did no better than predicting no change. There were too few cases to judge dielectric constant κ. No formation energy or thermal conductivity was compared.", "properties": {"density": {"bar": "met", "least_change_taken_as_resolved": "10%"}, "Young's modulus": {"bar": "missed, with an error in a change of 20%, against a bar of 13% and 44% for predicting no change", "least_change_taken_as_resolved": "22%"}, "refractive index": {"bar": "missed, with an error in a change of 11%, against a bar of 3.5% and 22% for predicting no change", "least_change_taken_as_resolved": "13%"}, "mean bond length": {"bar": "missed, with an error in a change of 2.7% among films, against a bar of 2% and 22% for predicting no change", "least_change_taken_as_resolved": "4%"}, "mean coordination number": {"bar": "missed, with an error in a change of 13% (15% among films), against a bar of 10% and 69% for predicting no change", "least_change_taken_as_resolved": "17%"}}, "failed": {"Tauc gap, between like materials": "an error in a change of 29%, against a bar of 9% and 24% for predicting no change"}}, "atoms_in_the_cell": {"Ge": 37, "Se": 63}, "density_g_per_cm3": 4.348, "youngs_modulus_gpa": 19.685, "mean_coordination": 2.72, "mean_bond_length_angstrom": 2.393, "formation_energy_ev_per_atom": -0.2, "bulk_modulus_gpa": 15.699, "shear_modulus_gpa": 7.624, "failures": [], "structure_from_the_learned_potential": {"cubic_cell_side_angstrom": 14.284, "positions_angstrom": {"Ge": [[12.931, 5.231, 13.31], [10.608, 8.234, 4.468], [8.611, 1.822, 6.635], [7.401, 6.284, 8.667], [1.747, 13.651, 9.705], [6.669, 2.941, 7.651], [7.609, 13.225, 6.526], [10.13, 9.382, 12.391], [1.806, 4.729, 11.709], [1.535, 6.968, 9.54], [13.058, 7.557, 6.94], [9.673, 12.804, 11.557], [13.224, 10.737, 5.297], [4.727, 8.302, 3.093], [7.553, 10.406, 4.24], [9.082, 4.206, 12.744], [12.967, 12.221, 2.282], [12.456, 0.738, 10.853], [12.994, 0.455, 7.598], [0.888, 10.583, 7.993], [4.492, 4.192, 9.736], [7.468, 3.141, 1.505], [4.46, 10.876, 0.377], [3.566, 2.418, 1.786], [9.862, 6.341, 11.441], [9.551, 1.776, 13.123], [10.758, 4.579, 2.63], [0.695, 11.011, 14.067], [0.113, 4.597, 4.862], [11.883, 2.041, 5.084], [2.538, 13.859, 1.352], [8.014, 10.56, 0.666], [4.204, 0.022, 7.865], [6.78, 10.568, 11.609], [12.82, 8.725, 0.143], [3.219, 5.639, 3.473], [5.108, 8.222, 9.362]], "Se": [[10.713, 8.055, 6.822], [7.713, 8.651, 12.533], [8.361, 8.196, 3.728], [1.923, 13.79, 7.328], [13.391, 10.095, 12.562], [3.232, 7.714, 8.014], [11.879, 1.289, 13.134], [2.053, 7.133, 11.832], [4.697, 10.243, 10.526], [2.763, 10.549, 13.048], [11.617, 2.032, 9.099], [2.417, 7.86, 3.049], [5.899, 6.289, 10.594], [3.763, 12.05, 2.293], [2.57, 4.535, 1.456], [7.876, 12.084, 2.656], [0.045, 8.594, 5.243], [6.461, 5.167, 6.829], [9.555, 5.55, 9.137], [6.998, 4.476, 13.895], [8.831, 0.04, 8.21], [11.46, 14.141, 5.684], [3.601, 1.045, 14.113], [8.38, 0.483, 11.543], [10.521, 8.507, 0.428], [14.104, 2.227, 5.847], [11.304, 10.473, 3.887], [2.529, 4.746, 5.504], [5.656, 2.483, 2.928], [11.956, 6.51, 3.44], [10.804, 4.905, 0.196], [13.357, 5.268, 7.042], [6.601, 2.885, 9.998], [2.193, 1.025, 3.178], [5.496, 8.807, 0.892], [7.859, 0.539, 4.779], [5.547, 6.128, 3.492], [0.279, 12.327, 4.156], [12.011, 2.602, 2.752], [7.041, 8.55, 8.047], [13.915, 8.445, 9.08], [8.741, 1.207, 1.024], [12.819, 11.362, 7.504], [12.22, 5.658, 11.148], [8.506, 4.482, 3.236], [6.243, 12.08, 13.498], [8.358, 11.461, 10.082], [1.024, 4.661, 9.445], [14.089, 6.753, 0.4], [14.129, 9.953, 1.793], [10.022, 11.706, 13.631], [10.333, 3.432, 6.28], [8.632, 11.111, 6.228], [0.375, 13.326, 0.35], [0.309, 3.556, 13.191], [11.816, 12.74, 10.529], [4.586, 2.09, 6.806], [5.435, 12.46, 7.051], [0.981, 11.524, 10.298], [3.828, 3.662, 12.073], [3.997, 14.268, 10.238], [0.569, 1.018, 10.955], [5.223, 9.965, 4.694]]}}, "structure_relaxed_by_dft": {"cubic_cell_side_angstrom": 14.303, "positions_angstrom": {"Ge": [[12.882, 5.321, 13.355], [10.624, 8.262, 4.408], [8.64, 1.837, 6.682], [7.406, 6.269, 8.675], [1.749, 13.634, 9.727], [6.679, 2.937, 7.679], [7.603, 13.231, 6.532], [10.279, 9.573, 12.482], [1.71, 4.745, 11.691], [1.492, 6.995, 9.518], [13.079, 7.607, 6.876], [9.654, 12.848, 11.558], [13.183, 10.818, 5.274], [4.748, 8.279, 3.099], [7.541, 10.417, 4.254], [9.105, 4.047, 12.779], [13.001, 12.197, 2.235], [12.471, 0.706, 10.923], [13.048, 0.479, 7.665], [0.847, 10.595, 7.954], [4.413, 4.187, 9.711], [7.512, 3.058, 1.549], [4.485, 10.905, 0.408], [3.634, 2.405, 1.726], [9.69, 6.282, 11.503], [9.591, 1.68, 13.264], [10.767, 4.569, 2.607], [0.741, 11.059, 14.09], [0.188, 4.559, 4.795], [11.89, 2.076, 5.121], [2.562, 13.866, 1.346], [7.977, 10.639, 0.714], [4.217, 14.286, 7.883], [6.835, 10.551, 11.673], [12.921, 8.729, 0.183], [3.289, 5.569, 3.374], [5.125, 8.226, 9.404]], "Se": [[10.732, 8.135, 6.772], [7.872, 8.658, 12.543], [8.384, 8.237, 3.645], [1.922, 13.836, 7.349], [13.458, 10.1, 12.603], [3.223, 7.784, 8.04], [11.92, 1.194, 13.228], [1.986, 7.158, 11.819], [4.742, 10.237, 10.586], [2.806, 10.646, 13.058], [11.63, 2.021, 9.18], [2.446, 7.79, 3.011], [5.886, 6.264, 10.602], [3.713, 12.023, 2.329], [2.686, 4.521, 1.315], [7.723, 12.147, 2.689], [0.038, 8.7, 5.204], [6.427, 5.168, 6.845], [9.571, 5.553, 9.16], [7.025, 4.356, 13.939], [8.781, 0.033, 8.253], [11.51, 14.184, 5.751], [3.671, 0.98, 14.106], [8.394, 0.516, 11.6], [10.63, 8.58, 0.474], [14.137, 2.247, 5.835], [11.302, 10.51, 3.802], [2.626, 4.6, 5.383], [5.668, 2.446, 2.961], [11.96, 6.48, 3.472], [10.746, 5.008, 0.202], [13.406, 5.322, 6.939], [6.556, 2.915, 10.028], [2.198, 1.069, 3.126], [5.521, 8.825, 0.901], [7.889, 0.554, 4.818], [5.606, 6.102, 3.421], [0.222, 12.421, 4.154], [12.055, 2.614, 2.779], [7.047, 8.542, 8.063], [13.897, 8.483, 9.039], [8.779, 1.094, 1.135], [12.78, 11.432, 7.488], [12.162, 6.076, 11.279], [8.529, 4.422, 3.27], [6.296, 12.108, 13.567], [8.355, 11.48, 10.104], [0.935, 4.692, 9.425], [14.143, 6.729, 0.453], [14.268, 9.968, 1.801], [9.978, 11.832, 13.69], [10.362, 3.462, 6.349], [8.663, 11.133, 6.214], [0.393, 13.377, 0.34], [0.156, 3.58, 13.125], [11.815, 12.726, 10.571], [4.627, 2.034, 6.797], [5.427, 12.437, 7.033], [0.972, 11.502, 10.28], [3.722, 3.628, 12.023], [4.01, 14.252, 10.256], [0.581, 0.972, 10.986], [5.215, 9.917, 4.727]]}}, "run_times": ["melt and quench on a learned NEP in LAMMPS, and an anneal on PET-MAD-S 1.6, 6 runs (100 atoms): 695 to 2,226 s each on 4 vCPUs (AMD EPYC, Intel Xeon).", "r²SCAN+rVV10 relaxation in VASP, 6 runs (100 atoms): 314 to 1,450 s each on 16 vCPUs (AMD EPYC, Intel Xeon).", "r²SCAN response to a field in VASP, 4 runs (100 atoms): 1,008 to 1,135 s each on 16 vCPUs (Intel Xeon).", "r²SCAN+rVV10 force constants in VASP, 4 runs (100 atoms): 441 to 494 s each on 16 vCPUs (AMD EPYC, Intel Xeon).", "r²SCAN+rVV10 elastic constants in VASP, 6 runs (100 atoms): 695 to 1,020 s each on 16 vCPUs (AMD EPYC, Intel Xeon).", "HSE06 levels in VASP, 4 runs (100 atoms): 159 to 249 s each on 16 vCPUs (AMD EPYC, Intel Xeon).", "r²SCAN optical spectrum in VASP, 4 runs (100 atoms): 367 to 663 s each on 16 vCPUs (AMD EPYC, Intel Xeon)."]}